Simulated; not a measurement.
{"formula": "Mg2As2O7", "space_group": "C2/m", "property": "electronic permittivity and Born charges", "method": {"name": "HSE06 perturbation theory, with the ions held, on the structure from r²SCAN", "program": "dft", "known_error": "In our tests of HSE06 on 19 crystals without moments, the electronic permittivity was typically 2% from the measured one, and at worst 35% too low."}, "notes": ["The indices and the reflectance, at normal incidence, hold well below the gap and above the vibrations, and the polarisability is by Clausius and Mossotti's relation. A single permittivity is a mean over directions, and the single index and the reflectance follow from the mean electronic permittivity. The principal indices are listed lowest first, and the birefringence is their spread.", "Tensors have x along a and y in the plane of a and b, and a Born tensor is that of the atom at its site's listed position, with a row for each direction of the field. An element's sites are numbered in the structure's order.", "The remaining notes are on the crystal's structure and ground state.", "The gap in r²SCAN is typically 20 to 30% too narrow, by our tests."], "caution": "Some of these results are doubtful; see the notes after them.", "structure": {"cell": {"a": 6.564, "b": 8.528, "c": 4.773, "beta": 103.41}, "sites": [["Mg", "4g", 0, 0.3109, 0], ["As", "4i", 0.2344, 0, 0.4014], ["O", "2c", 0, 0, 0.5], ["O", "4i", 0.4025, 0, 0.7255], ["O", "8j", 0.2338, 0.1639, 0.2093]], "relaxed_in": "r²SCAN", "starting_structure": "a measured one from the Crystallography Open Database"}, "values": {"electronic_permittivity": 2.88, "refractive_index": 1.7, "principal_refractive_indices": [1.678, 1.686, 1.724], "birefringence": 0.046, "reflectance_below_the_gap": 0.067, "electronic_polarisability_Å3_per_formula_unit": 11.9, "electronic_permittivity_tensor": [[2.96, 0, -0.03], [0, 2.82, 0], [-0.03, 0, 2.85]], "born_charges_e": [{"site": "Mg", "mean": 2.29, "tensor": [[2.19, 0, 0], [0, 2.29, 0], [0.03, 0, 2.38]]}, {"site": "As", "mean": 3.83, "tensor": [[4.8, 0, -0.21], [0, 3.35, 0], [-0.2, 0, 3.35]]}, {"site": "O1", "mean": -2.09, "tensor": [[-4.04, 0, 0.84], [0, -1.01, 0], [0.84, 0, -1.22]]}, {"site": "O2", "mean": -1.76, "tensor": [[-1.84, 0, -0.39], [0, -1.38, 0], [-0.29, 0, -2.06]]}, {"site": "O3", "mean": -1.66, "tensor": [[-1.57, 0.02, 0.09], [0.05, -1.88, 0.47], [0.02, 0.47, -1.53]]}]}, "ground_state": {"method": "r²SCAN", "program": "dft", "energy_above_hull_meV_per_atom": 0, "magnetic_order": "none"}, "notes_on_the_results": {"notes": ["The structure's stability wasn't tested in HSE06. In r²SCAN a vibration at Γ is imaginary, at 83i cm⁻¹."]}, "run_times": {"this_property": ["HSE06 single point (11 atoms, 24 k-points): 10 s on 16 vCPUs (AMD EPYC).", "HSE06 DFPT permittivity and Born charges with their ground state, 2 runs (11 atoms): 2.7 min (24 k-points) and 4.4 min (80 k-points) on 16 vCPUs (AMD EPYC).", "Together these used 1.9 vCPU-hours."]}}